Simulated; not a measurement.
{"formula": "Li2Tl2PaSe4", "space_group": "C2/m", "property": "effective masses", "method": {"name": "r²SCAN+rVV10 without spin–orbit coupling or phonons, as the bare bands' conductivity masses, averaged over each edge's carriers at 300 K", "program": "The DFT code and BoltzTraP2 26.3.1"}, "notes": ["A carrier's mass is the harmonic mean over directions.", "The distance to the next band is the least at one k-point, among the states within 0.1 eV of the edge.", "The masses are averaged over magnetic domains.", "The moments are held in their order, which a real crystal may have lost at 300 K. Another order, even of nearly the same energy, can halve or double a heavy mass.", "Values are capped at 50 mₑ. A heavier mass is only rough, and the interpolation's noise can make it far too light.", "In reality an actinide's 5f bands are much changed by spin–orbit coupling and by correlation, which are left out, so the figures for any edge that is made of them are only a rough guide.", "The remaining notes are on the crystal's structure and ground state.", "Few compounds of Pa have been made, so a missing competing phase is likelier than usual.", "A partly filled 5f shell has several states in r²SCAN, and a calculation can end in one that is up to 0.1 eV per atom above the lowest, with another gap and another ranking of the magnetic orders.", "r²SCAN puts the filled 5f levels of protactinium too high and the empty ones too low, so the real gap may be much wider than r²SCAN's.", "The ground state's two gaps alone don't show whether spin–orbit coupling has inverted the bands.", "With spin–orbit coupling a gap in r²SCAN+rVV10 is usually too narrow, unless the bands are inverted, so it needn't be nearer the real one than the gap without.", "r²SCAN+rVV10 can choose the wrong magnetic order, or give one to a crystal that really has none."], "caution": "Some of these results are doubtful; see the notes after them.", "structure": {"cell": {"a": 15.38, "b": 4.26, "c": 7.642, "beta": 110.94}, "sites": [["Li", "4i", 0.3166, 0, 0.01], ["Tl", "4i", 0.1397, 0, 0.5625], ["Pa", "2a", 0, 0, 0], ["Se", "4i", 0.1989, 0, 0.1808], ["Se", "4i", 0.4839, 0, 0.2391]], "relaxed_in": "r²SCAN+rVV10", "starting_structure": "a calculated one from the Alexandria database"}, "values": {"electron_mass_mₑ": 5.3, "electron_masses_by_direction_mₑ": {"along b": 3.5, "at 17° from [101]": 5.7, "at 22° from [10−1]": 9.3}, "electron_density_of_states_mass_mₑ": 9.7, "effective_density_of_conduction_states_at_300_K_per_cm3": 7.5e+20, "distance_to_the_next_conduction_band_of_its_spin_eV": 0.0, "hole_mass_mₑ": "over 50", "hole_masses_by_direction_mₑ": {"at 26° from the normal to the ab plane": 44, "along b": "over 50", "at 5° from [10−1]": "over 50"}, "hole_density_of_states_mass_mₑ": 21, "effective_density_of_valence_states_at_300_K_per_cm3": 2.4e+21, "distance_to_the_next_valence_band_of_its_spin_eV": 1.21}, "ground_state": {"method": "r²SCAN+rVV10", "program": "dft", "energy_above_hull_meV_per_atom": 18, "magnetic_order": "antiferromagnetic"}, "notes_on_the_results": {"notes": ["Holes: 43.6 mₑ at 26° from the normal to the ab plane, 80 along b and 150 at 5° from [10−1], with a harmonic mean of 71. Their density-of-states mass, with all bands and valleys, is 20.9 mₑ. At the edge's own wavevector, the next band of its spin lies 1.61 eV lower. Among the states within 0.1 eV of the edge, that vertical distance falls to about 1.21 eV.", "The gap of these bands, 0.80 eV, is well under HSE06's, 2.07, so their edges may be other states than the real ones, or have other shapes.", "The magnetic cell is twice as large as the crystal's primitive cell. That folds the bands, so the next band can be the same one, brought from another wavevector.", "The remaining notes are on the crystal's structure and ground state.", "The ground state's moments on protactinium are the spins alone, without the orbital moments that spin–orbit coupling brings. The real moments on protactinium, and their order, may be quite different, or they may vanish."], "on_the_method": {"known_error": "We have no test on magnets or on bands as narrow as its electrons' and holes', whose masses depend strongly on the functional, and whose real carriers often hop as small polarons."}}, "run_times": {"this_property": ["r²SCAN+rVV10 single point with band energies, 6 runs (18 atoms, 120 k-points, spin-polarised): from 35 s (bands at 2 k-points) to 2.9 min (bands at 320 k-points) on 16 vCPUs (Intel Xeon), summing to 10 min.", "BoltzTraP2, band interpolation and Boltzmann transport (18 atoms, 12 bands, 620 irreducible k-points): 14 s on 4 vCPUs (AMD EPYC).", "Together these used 2.8 vCPU-hours."]}}